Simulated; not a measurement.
{"formula": "Ru2Sn3", "space_group": "P-4c2", "property": "electric field gradients and quadrupole couplings", "method": {"name": "r²SCAN", "program": "dft", "known_error": "In our tests on 74 crystals, 83 quadrupole couplings of various elements lay typically 10% from the measured ones, and within 25% four times in five, though small ones can be far off."}, "notes": ["Spin–orbit coupling is left out, which can move the gradients at and beside Sn. In our tests it moved some heavy elements' by next to nothing, and Bi's in Bi₂Se₃ by over half."], "caution": "Some of these results are doubtful; see the notes after them.", "structure": {"cell": {"a": 6.196, "c": 9.973}, "sites": [["Ru", "2a", 0, 0, 0.25], ["Ru", "2d", 0.5, 0.5, 0], ["Ru", "4i", 0, 0.5, 0.1238], ["Sn", "4e", 0.3205, 0.3205, 0.25], ["Sn", "8j", 0.1582, 0.2782, 0.9159]], "relaxed_in": "r²SCAN", "starting_structure": "a measured one from the Crystallography Open Database"}, "values": {"sites": null}, "ground_state": {"method": "r²SCAN", "program": "dft", "energy_above_hull_meV_per_atom": 0, "magnetic_order": "none"}, "notes_on_the_results": {"notes": ["The gradients are for atoms at rest. Vzz is the tensor's principal value of largest size, in 10²¹ V/m², and η its asymmetry. C_Q is the size of eQVzz/h, for ¹⁰¹Ru, which has spin 5/2 and Q = +460 mb (Stone, IAEA, INDC(NDS)-0833, 2021). A site's number counts its element's sites in the structure's order. None is given as a value, since a gradient at Ru didn't settle.", "At Ru1, Vzz = −7.51 along c and η = 0.41, so ¹⁰¹Ru has C_Q = 83.6 MHz and its highest NQR line at 24.3 MHz.", "The gradient at Ru2 didn't settle, since its Vzz of about −0.09 changes by 0.04 on a coarser mesh of k-points.", "At Ru3, Vzz = +4.03 at right angles to c and η = 0.60, so ¹⁰¹Ru has C_Q = 44.8 MHz and its highest NQR line at 12.7 MHz.", "By Löwdin's projections, Ru1's d orbitals hold 7.65 electrons, and dxy + dx²−y² − (dxz + dyz)/2 − dz² is −0.16, with z along the axis of Vzz; Ru3's d orbitals hold 7.63 electrons, and dxy + dx²−y² − (dxz + dyz)/2 − dz² is +0.08, with z along the axis of Vzz. These counts move charge from anions to cations, so they compare only between sites with like neighbours, and to about 0.03 electron. A positive imbalance makes Vzz more positive, but uneven p orbitals, which aren't counted, often outweigh it.", "Vzz at other sites: Sn1 −22.9, Sn2 +29.4 (with η = 0.82).", "At another element's site that isn't called unsure, a coarser mesh of k-points may change the gradient by up to a quarter, or by 0.04 × 10²¹ V/m² where it is small.", "The remaining notes are on the crystal's structure and ground state.", "The ground state's bands, in r²SCAN, touch or overlap only slightly, and that functional can close a real gap.", "Spin–orbit coupling takes the ground state's density of states at the Fermi level from 0.04 to 0.00 per eV per atom."]}, "run_times": {"this_property": ["r²SCAN single point with electric field gradients, 2 runs (20 atoms): 16 s (256 k-points) and 26 s (512 k-points) on 16 vCPUs (AMD EPYC).", "r²SCAN single point (20 atoms, 256 k-points): 21 s on 16 vCPUs (AMD EPYC).", "Together these used 17 vCPU-minutes."]}}